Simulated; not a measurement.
{"formula": "BiTe", "space_group": "P-3m1", "property": "phonon spectrum", "method": {"name": "harmonic phonons by finite displacements in r²SCAN+rVV10", "program": "The DFT code for the forces and phonopy 4.13 for the interpolation, with our own scripts for the force constants and sums", "known_error": "In our tests on crystals that r²SCAN makes metals without moments, the entropy at 298 K was typically 2% from the measured one and at worst 13% too low (13 crystals), the highest optical frequency at Γ, without any longitudinal shift, typically 4% and at worst 14% (14), and the zone's boundary wasn't tested."}, "notes": ["The force constants are from frozen waves at 4 distinct wavevectors, on a superlattice that is at least 8 Å across. One 10.5 Å across wasn't run, since it might have passed our limits on one calculation's memory, time or number of runs. The softest waves were calculated again with more k-points.", "The electrons are smeared by 0.15 eV, which weakens any anomaly that comes from the Fermi surface.", "The sums over the modes are given whether or not the crystal survives to each temperature, and leave out anharmonicity, thermal expansion and the electrons' part.", "The k-points can move a metal's low modes far: in our tests a denser mesh raised one by half in one metal, and made a large imaginary one real in another.", "An instability that the Fermi surface causes between the calculated wavevectors could be missed, as could a weak one to a uniform strain.", "The Debye temperature is that of a Debye spectrum with the same mean frequency, and can lie far from the usual one, which rests on the sound waves.", "The dispersion's lines are in the reciprocal axes of the conventional cell, and run from Γ up to the wave that doubles the primitive cell. A point with * is interpolated, which is least sure for the lowest branches, and can make a real mode imaginary. On a superlattice under 10 Å across, a low mode with * can be off by half or more, as one was in our test of HfVGe.", "The vibrations are calculated without spin–orbit coupling, which can shift them with such heavy atoms."], "caution": "Some of these results are doubtful; see the notes after them.", "values": {"has_imaginary_modes": false, "highest_frequency_cm-1": 143, "optical_frequencies_at_gamma_cm-1": [15, 15, 22, 22, 22, 30, 38, 38, 38, 38, 58, 60, 69, 69, 78, 78, 102, 102, 102, 102, 104, 104, 106, 106, 109, 112, 112, 116, 130, 131, 139, 142, 142], "frequencies_at_zone_boundary_cm-1": {"A": [10, 10, 11, 11, 13, 14, 23, 23, 32, 37, 37, 39, 39, 57, 60, 71, 71, 76, 76, 102, 102, 102, 102, 103, 103, 106, 106, 112, 112, 114, 116, 130, 137, 138, 142, 142], "M": [32, 34, 34, 38, 38, 40, 48, 51, 51, 52, 52, 58, 58, 71, 71, 76, 79, 83, 83, 95, 98, 98, 98, 100, 102, 104, 104, 107, 108, 108, 109, 117, 117, 121, 128, 128], "L": [33, 33, 34, 37, 40, 40, 48, 50, 52, 52, 53, 57, 58, 71, 72, 76, 79, 82, 83, 95, 98, 98, 98, 100, 102, 103, 105, 107, 107, 109, 109, 116, 118, 121, 128, 128]}, "dispersion_cm-1": {"(ζ, 0, 0)": {"ζ = 0": [0, 0, 0, 15, 15, 22, 22, 22, 30, 38, 38, 38, 38, 58, 60, 69, 69, 78, 78, 102, 102, 102, 102, 104, 104, 106, 106, 109, 112, 112, 116, 130, 131, 139, 142, 142], "ζ = 1/4*": [25, 29, 32, 35, 38, 39, 41, 41, 42, 44, 47, 53, 54, 66, 67, 82, 84, 84, 87, 93, 97, 98, 99, 100, 101, 102, 103, 109, 110, 111, 114, 123, 124, 126, 127, 129], "ζ = 1/2": [32, 34, 34, 38, 38, 40, 48, 51, 51, 52, 52, 58, 58, 71, 71, 76, 79, 83, 83, 95, 98, 98, 98, 100, 102, 104, 104, 107, 108, 108, 109, 117, 117, 121, 128, 128]}, "(ζ, ζ, 0)": {"ζ = 0": [0, 0, 0, 15, 15, 22, 22, 22, 30, 38, 38, 38, 38, 58, 60, 69, 69, 78, 78, 102, 102, 102, 102, 104, 104, 106, 106, 109, 112, 112, 116, 130, 131, 139, 142, 142], "ζ = 1/3*": [39, 39, 42, 43, 43, 43, 52, 53, 53, 56, 60, 66, 66, 79, 79, 89, 89, 89, 90, 90, 90, 97, 100, 100, 100, 100, 103, 104, 104, 110, 112, 112, 112, 113, 115, 115], "ζ = 1/2": [32, 34, 34, 38, 38, 40, 48, 51, 51, 52, 52, 58, 58, 71, 71, 76, 79, 83, 83, 95, 98, 98, 98, 100, 102, 104, 104, 107, 108, 108, 109, 117, 117, 121, 128, 128]}, "(0, 0, ζ)": {"ζ = 0": [0, 0, 0, 15, 15, 22, 22, 22, 30, 38, 38, 38, 38, 58, 60, 69, 69, 78, 78, 102, 102, 102, 102, 104, 104, 106, 106, 109, 112, 112, 116, 130, 131, 139, 142, 142], "ζ = 1/4*": [6, 6, 7, 14, 14, 19, 23, 23, 31, 37, 37, 39, 39, 57, 60, 70, 70, 77, 77, 102, 102, 102, 102, 104, 104, 106, 106, 111, 112, 112, 116, 130, 133, 139, 142, 143], "ζ = 1/2": [10, 10, 11, 11, 13, 14, 23, 23, 32, 37, 37, 39, 39, 57, 60, 71, 71, 76, 76, 102, 102, 102, 102, 103, 103, 106, 106, 112, 112, 114, 116, 130, 137, 138, 142, 142]}}, "density_of_states": {"bin_width_cm-1": 10, "percent_of_modes": [0, 1, 3, 11, 12, 9, 2, 5, 9, 11, 18, 9, 7, 1, 0]}, "mean_frequency_cm-1": 80, "mean_frequency_by_element_cm-1": {"Bi": 70, "Te": 90}, "debye_temperature_of_the_mean_frequency_K": 153, "widest_gap_cm-1": 0, "zero_point_energy_meV_per_atom": 14.9, "vibrational_free_energy_meV_per_atom": {"50 K": 13, "100 K": 3, "200 K": -33, "298 K": -80, "600 K": -271, "1000 K": -584}, "vibrational_entropy_J_per_K_mol_atoms": {"50 K": 11.8, "100 K": 25.3, "200 K": 41.5, "298 K": 51.3, "600 K": 68.6, "1000 K": 81.3}, "isochoric_heat_capacity_J_per_K_mol_atoms": {"50 K": 16.2, "100 K": 22.1, "200 K": 24.2, "298 K": 24.6, "600 K": 24.9, "1000 K": 24.9}, "isochoric_specific_heat_at_298_K_J_per_g_K": 0.146, "mean_on_site_force_constant_N_per_m": {"Bi": 75, "Te": 65}, "rms_displacement_along_one_axis_at_298_K_Å": {"Bi": 0.122, "Te": 0.108}, "rms_displacement_along_one_axis_at_0_K_Å": {"Bi": 0.039, "Te": 0.041}, "rms_displacement_by_axis_at_298_K_Å": {"Bi": {"c": 0.137, "perpendicular to c": 0.114}, "Te": {"c": 0.115, "perpendicular to c": 0.103}}}, "measured": ["The measured standard entropy is 53.35 J/(K·mol of atoms), at 298 K, from electromotive force measurements (Hasanova et al., Physics and Chemistry of Solid State, 2020).", "A measured entropy includes any share of the spins and of the conduction electrons, and what expansion adds, which a value at a fixed volume leaves out.", "Measured on BiTe (P-3m1): highest zone-centre phonon 128 cm⁻¹ (film, Raman at room temperature).", "Measured: standard entropy 106.7 J/(mol K) (powder, 298 K, EMF of concentration cells)."], "structure": {"cell": {"a": 4.422, "c": 24.746}, "sites": [["Bi", "2c", 0, 0, 0.1277], ["Bi", "2d", "1/3", "2/3", 0.2911], ["Bi", "2d", "1/3", "2/3", 0.5335], ["Te", "2c", 0, 0, 0.3604], ["Te", "2d", "1/3", "2/3", 0.0593], ["Te", "2d", "1/3", "2/3", 0.7902]], "relaxed_in": "r²SCAN+rVV10", "starting_structure": "a measured one from the Crystallography Open Database"}, "ground_state": {"method": "r²SCAN+rVV10", "program": "dft", "energy_above_hull_meV_per_atom": 4, "magnetic_order": "none"}, "notes_on_the_results": {"notes": ["The zone's boundary is listed only where a wave doubles the cell. The softest mode there has 69% of its kinetic energy on Bi and 31% on Te, and moves the atoms mostly perpendicular to c. Bi moves furthest.", "The spectrum has no gap wider than 6 cm⁻¹.", "The displacements are rough, since they rest on long waves that slide layers, chains or molecules past one another.", "It's calculated as a metal, without LO–TO splitting, so if the real crystal has a gap, the top of each band of modes may be too low.", "The remaining notes are on the crystal's structure and ground state.", "The ground state's bands, in r²SCAN+rVV10, touch or overlap only slightly, and that functional can close a real gap.", "Spin–orbit coupling takes the ground state's density of states at the Fermi level from 0.02 to 0.07 per eV per atom."]}, "run_times": {"this_property": ["r²SCAN+rVV10 single point, 50 runs: from 13 s (12 atoms, 288 k-points) to 6.1 min (24 atoms, 324 k-points) on 16 vCPUs (AMD EPYC), summing to 2.0 h.", "phonopy, phonon spectrum and thermal properties from given force constants (12 atoms): 2 s on 4 vCPUs (AMD EPYC).", "phonopy, phonon density of states from given force constants (12 atoms): 2 s on 4 vCPUs (AMD EPYC).", "phonopy, phonon dispersion from given force constants (12 atoms): 1 s on 4 vCPUs (AMD EPYC).", "Together these used 32 vCPU-hours."]}}